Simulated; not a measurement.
{"material": "amorphous SiO₂/largely crystalline HfO₂ with an oxide layer of 50% Ba and 50% Nb", "family": "dipole layers between amorphous silica and largely crystalline hafnia", "design": {"dopant": "Ba", "codopant": "Nb", "share": 50}, "added_cations_1e14_per_cm2": {"Ba": 3.63, "Nb": 3.63}, "method": "Learned potentials made this structure. NEP89 quenched the two films, and PET-MAD relaxed them, and then, with every mass set to 25 u, melted the middle of the stack at 5000 K, held it at 3200 K for 4.5 ps, cooled it to 1400 K in 9 ps and then to 100 K, and relaxed it. r²SCAN at 500 eV (PAW, Γ point, dipole correction) then relaxed it for up to 12 steps, towards 0.12 eV/Å. Atoms tagged 0 stayed where the potentials put them, and those tagged 2 moved as one body. The undoped stacks' and crystalline oxides' values were calculated beforehand in the DFT code, with the same PAW files. A threshold shift is the vacuum step of a blank, which is the same stack with a layer of HfO₂, less this stack's.", "check_against_measurements": "This method missed its check: for six elements, differences between mean shifts were 0.32 V off, where 0.25 was allowed and predicting no change gives 0.44. That supports a large change's direction, and not its size. The other quantities are unchecked. No measured shift was compared for Ba. No measured shift was compared for Nb.", "limits": "There is no silicon channel, gate metal or fixed charge, and the layer was put at the interface by hand. The potentials have no explicit long-range electrostatics. PET-MAD's energies favour large dipoles more than r²SCAN's do, so it probably exaggerates differences between layers. The slab's free faces can set its gap. The melt's height is fixed by an assumed volume for each oxide, which the added thickness mostly repeats.", "note": "This is one small glass. Its step scatters from glass to glass by 0.6 to 1.2 V, depending on the layer, so only the mean of many is a prediction. A state's shares are as the DFT code divides it among the atoms, and another division would give other shares.", "zero_of_the_shifts": "The blank only adds HfO₂ to HfO₂, which should shift nothing, yet its vacuum step lies 0.26 ± 0.05 V from that of the stack with no layer, for an unknown cause. So the zero of these shifts is unsure by about that much, and those from the blank were mostly more negative than the measured ones.", "threshold_shift_of_all_cells_V": {"mean": -0.804, "standard_error": 0.074, "cells": 128, "mean_from_the_stack_with_no_layer": -0.539}, "r2SCAN": {"vacuum_step_hafnia_less_silica_eV": 0.268, "slab_gap_eV": 3.615, "highest_filled_state_shares": {"Si": 0.0, "O": 0.94, "Hf": 0.05, "Ba": 0.0, "Nb": 0.0}, "lowest_empty_state_shares": {"Si": 0.01, "O": 0.32, "Hf": 0.03, "Ba": 0.02, "Nb": 0.62}, "threshold_shift_V": -2.185, "largest_force_left_eV_per_angstrom": 0.102, "dopants": {"Ba": {"effective_coordination_number": 5.51, "oxygen_bond_angstrom": 2.681, "share_of_its_oxygens_on_Si": 0.42, "share_of_its_oxygens_on_Hf": 0.37}, "Nb": {"effective_coordination_number": 4.71, "oxygen_bond_angstrom": 1.917, "share_of_its_oxygens_on_Si": 0.12, "share_of_its_oxygens_on_Hf": 0.65}}, "Si_O_Si_bridges": 45, "oxygens_on_one_Si": 6, "O_O_bonds": 0}, "structure_from_the_learned_potentials": {"cell_angstrom": [10.5, 10.5, 30.0], "elements": "Si Si O O Si O Si O O O O O Si O O O Si O O O O Si O O Si O O O O O Si O O O O O O Si O O Si O O O Si O O O O O O Si O Si O O O Si O Si Si O Si Si Si Si Si O Si O Si O O O O Hf O Hf O O Hf O O Hf Hf Hf O Hf Hf O Hf O O O O O O O O Hf Hf O O O Hf Hf O Hf O O O O O Hf O O Hf Hf O O O Hf O O O O O Hf O O O Hf Hf O O O O Hf Hf Hf O O O O Ba O O O Ba O O O Ba Nb O Nb Nb O Ba O O Nb O O O O", "tags": "1110110010101001010011110011100110001110111001110010000001111010000001102221222211111211211112222121222122122211211222111121112111222122112121211111111111111111111111", "positions_angstrom": [[3.264, 5.014, 11.039], [0.451, 4.217, 11.828], [9.987, 5.428, 12.207], [8.092, 8.083, 7.939], [0.146, 2.554, 9.228], [9.568, 7.826, 12.969], [3.524, 4.917, 7.964], [3.116, 3.634, 7.02], [0.668, 0.42, 12.475], [4.098, 6.416, 5.472], [6.567, 6.962, 15.012], [0.769, 2.7, 6.043], [1.155, 0.399, 10.923], [2.774, 8.664, 6.442], [2.64, 6.227, 7.605], [7.508, 1.292, 10.019], [5.498, 5.743, 6.105], [0.122, 3.728, 10.325], [1.29, 6.825, 5.517], [4.812, 10.078, 6.036], [1.908, 4.914, 11.865], [5.443, 3.22, 10.779], [4.269, 3.905, 11.676], [2.738, 0.905, 10.736], [6.309, 0.128, 6.231], [5.06, 5.32, 7.611], [5.49, 7.563, 12.648], [3.65, 6.578, 11.171], [3.218, 4.583, 9.495], [6.863, 2.955, 7.674], [2.055, 2.389, 6.999], [5.208, 2.208, 9.528], [4.272, 9.073, 10.789], [10.346, 6.828, 7.858], [1.585, 2.335, 8.558], [8.13, 5.674, 8.952], [9.489, 7.436, 10.295], [7.399, 1.276, 11.706], [6.394, 2.579, 11.911], [6.619, 6.899, 6.049], [10.174, 1.596, 13.168], [0.018, 1.122, 10.019], [7.703, 6.126, 11.607], [3.594, 10.123, 8.472], [2.75, 7.057, 6.211], [6.222, 4.484, 10.158], [5.967, 7.117, 10.033], [6.806, 0.152, 12.68], [6.418, 1.572, 5.471], [9.166, 7.465, 5.617], [8.873, 1.71, 12.205], [3.431, 10.082, 6.865], [10.021, 4.987, 6.106], [7.791, 7.989, 6.331], [2.642, 0.963, 6.501], [6.151, 4.342, 5.497], [6.517, 0.387, 7.816], [4.91, 7.623, 11.165], [1.624, 9.382, 10.395], [3.17, 9.973, 10.019], [5.306, 7.657, 14.309], [9.66, 3.036, 8.027], [7.009, 5.855, 10.146], [9.029, 7.041, 8.778], [10.364, 6.546, 6.247], [6.956, 3.012, 6.041], [6.589, 1.735, 8.701], [8.534, 3.008, 5.644], [9.867, 3.431, 6.452], [0.443, 3.02, 12.888], [9.201, 6.812, 11.813], [7.341, 9.453, 5.778], [5.911, 7.42, 24.522], [8.304, 9.168, 22.515], [3.104, 0.419, 24.47], [6.179, 0.388, 14.737], [5.582, 2.169, 22.711], [9.72, 0.415, 23.001], [5.911, 0.42, 24.523], [3.054, 9.17, 22.513], [1.036, 6.592, 18.232], [2.712, 1.304, 16.661], [3.95, 6.238, 17.561], [4.717, 2.2, 19.889], [6.902, 0.123, 18.008], [7.055, 9.168, 24.1], [4.418, 3.975, 20.797], [8.52, 2.436, 19.92], [4.469, 7.419, 22.996], [2.643, 3.736, 16.292], [3.333, 9.134, 20.135], [7.452, 9.957, 16.162], [0.041, 2.558, 19.274], [5.582, 5.668, 22.71], [3.053, 2.17, 22.513], [0.662, 0.416, 24.526], [3.053, 5.672, 22.514], [7.118, 6.851, 19.98], [8.352, 3.92, 24.475], [1.408, 2.739, 17.714], [1.807, 5.666, 24.101], [5.911, 3.92, 24.524], [0.332, 9.168, 22.713], [1.574, 3.809, 21.184], [7.056, 5.668, 24.101], [1.807, 2.167, 24.101], [10.486, 3.249, 16.497], [7.056, 2.168, 24.101], [0.661, 3.917, 24.529], [3.102, 3.919, 24.469], [7.408, 2.014, 14.818], [7.624, 4.138, 19.44], [8.303, 2.17, 22.516], [8.735, 5.67, 20.288], [0.475, 0.691, 17.726], [3.103, 7.419, 24.472], [9.719, 7.417, 23.001], [4.47, 3.92, 22.997], [1.54, 10.15, 20.382], [4.912, 4.323, 15.712], [9.463, 3.922, 21.016], [2.714, 5.103, 20.437], [0.331, 5.667, 22.714], [9.912, 1.365, 14.704], [1.837, 4.7, 18.627], [0.358, 8.578, 18.167], [0.331, 2.167, 22.716], [6.595, 8.608, 20.52], [6.648, 1.455, 19.748], [2.13, 7.069, 19.914], [0.663, 7.417, 24.526], [1.808, 9.166, 24.1], [9.719, 3.916, 23.002], [8.279, 1.777, 17.794], [8.352, 7.419, 24.475], [8.352, 0.418, 24.473], [4.707, 1.822, 14.549], [10.164, 9.284, 19.95], [4.471, 0.42, 22.998], [1.215, 1.839, 20.709], [5.582, 9.17, 22.71], [9.78, 0.682, 20.87], [8.303, 5.671, 22.516], [8.108, 4.214, 15.987], [6.414, 5.413, 17.683], [8.192, 9.525, 19.351], [5.469, 0.93, 16.767], [5.002, 9.203, 14.606], [9.016, 8.11, 15.562], [2.708, 2.03, 19.367], [4.667, 7.749, 20.895], [9.727, 7.536, 20.869], [6.661, 4.422, 13.872], [8.799, 2.523, 16.082], [5.626, 9.347, 18.999], [3.272, 5.593, 16.073], [1.748, 10.092, 17.048], [4.865, 3.019, 18.075], [1.783, 8.182, 13.33], [9.714, 6.0, 18.574], [1.518, 6.376, 16.237], [4.302, 2.492, 16.25], [1.234, 9.251, 15.496], [3.9, 6.757, 14.574], [3.011, 9.241, 18.15], [4.311, 0.335, 20.839]]}, "structure_after_r2SCAN": {"cell_angstrom": [10.5, 10.5, 30.0], "elements": "Si Si O O Si O Si O O O O O Si O O O Si O O O O Si O O Si O O O O O Si O O O O O O Si O O Si O O O Si O O O O O O Si O Si O O O Si O Si Si O Si Si Si Si Si O Si O Si O O O O Hf O Hf O O Hf O O Hf Hf Hf O Hf Hf O Hf O O O O O O O O Hf Hf O O O Hf Hf O Hf O O O O O Hf O O Hf Hf O O O Hf O O O O O Hf O O O Hf Hf O O O O Hf Hf Hf O O O O Ba O O O Ba O O O Ba Nb O Nb Nb O Ba O O Nb O O O O", "tags": "1110110010101001010011110011100110001110111001110010000001111010000001102221222211111211211112222121222122122211211222111121112111222122112121211111111111111111111111", "positions_angstrom": [[3.248, 5.02, 11.017], [0.459, 4.204, 11.815], [9.925, 5.363, 12.178], [8.092, 8.083, 7.939], [0.14, 2.538, 9.22], [9.467, 7.776, 12.929], [3.524, 4.917, 7.964], [3.116, 3.634, 7.02], [0.588, 0.369, 12.387], [4.098, 6.416, 5.472], [6.416, 7.152, 14.962], [0.769, 2.7, 6.043], [1.104, 0.358, 10.858], [2.774, 8.664, 6.442], [2.64, 6.227, 7.605], [7.568, 1.346, 9.944], [5.498, 5.743, 6.105], [0.152, 3.708, 10.309], [1.29, 6.825, 5.517], [4.812, 10.078, 6.036], [1.879, 4.989, 11.828], [5.409, 3.241, 10.728], [4.221, 3.876, 11.641], [2.685, 0.885, 10.709], [6.309, 0.128, 6.231], [5.06, 5.32, 7.611], [5.582, 7.593, 12.524], [3.703, 6.561, 11.102], [3.177, 4.568, 9.475], [6.863, 2.955, 7.674], [2.055, 2.389, 6.999], [5.195, 2.189, 9.502], [4.245, 9.076, 10.757], [10.346, 6.828, 7.858], [1.585, 2.335, 8.558], [8.13, 5.674, 8.952], [9.493, 7.41, 10.288], [7.451, 1.367, 11.619], [6.451, 2.672, 11.8], [6.619, 6.899, 6.049], [10.169, 1.597, 13.085], [-0.013, 1.075, 9.928], [7.656, 6.091, 11.533], [3.594, 10.123, 8.472], [2.75, 7.057, 6.211], [6.086, 4.547, 10.067], [5.975, 7.171, 9.92], [6.817, 0.207, 12.497], [6.418, 1.572, 5.471], [9.166, 7.465, 5.617], [8.924, 1.823, 12.066], [3.431, 10.082, 6.865], [10.021, 4.987, 6.106], [7.791, 7.989, 6.331], [2.642, 0.963, 6.501], [6.151, 4.342, 5.497], [6.517, 0.387, 7.816], [4.929, 7.642, 11.08], [1.593, 9.353, 10.312], [3.138, 9.962, 10.004], [5.218, 7.812, 14.141], [9.66, 3.036, 8.027], [6.957, 5.868, 10.076], [9.029, 7.041, 8.778], [10.364, 6.546, 6.247], [6.956, 3.012, 6.041], [6.589, 1.735, 8.701], [8.534, 3.008, 5.644], [9.867, 3.431, 6.452], [0.538, 2.976, 12.836], [9.149, 6.754, 11.78], [7.341, 9.453, 5.778], [5.633, 7.68, 24.084], [8.025, 9.428, 22.077], [2.825, 0.679, 24.031], [6.044, 0.557, 14.482], [5.304, 2.429, 22.273], [9.442, 0.675, 22.562], [5.632, 0.68, 24.084], [2.775, 9.43, 22.074], [0.808, 6.85, 17.796], [2.493, 1.515, 16.255], [3.676, 6.382, 17.29], [4.456, 2.454, 19.502], [6.662, 0.351, 17.71], [6.776, 9.428, 23.661], [4.165, 4.243, 20.364], [8.274, 2.686, 19.57], [4.191, 7.679, 22.557], [2.422, 3.928, 15.865], [3.099, 9.384, 19.72], [7.283, 10.174, 15.893], [-0.193, 2.84, 18.86], [5.304, 5.928, 22.272], [2.775, 2.43, 22.075], [0.383, 0.676, 24.087], [2.775, 5.932, 22.075], [6.875, 7.095, 19.577], [8.073, 4.18, 24.036], [1.165, 2.984, 17.301], [1.528, 5.926, 23.662], [5.632, 4.18, 24.086], [0.053, 9.428, 22.274], [1.334, 4.086, 20.751], [6.778, 5.928, 23.662], [1.528, 2.427, 23.662], [10.289, 3.487, 16.016], [6.777, 2.428, 23.662], [0.383, 4.177, 24.09], [2.823, 4.179, 24.03], [7.328, 2.168, 14.477], [7.391, 4.384, 19.045], [8.024, 2.43, 22.078], [8.504, 5.923, 19.853], [0.234, 0.966, 17.339], [2.824, 7.679, 24.033], [9.44, 7.677, 22.562], [4.192, 4.18, 22.558], [1.293, 10.405, 19.929], [4.687, 4.529, 15.363], [9.246, 4.196, 20.582], [2.468, 5.374, 20.005], [0.052, 5.927, 22.275], [9.788, 1.348, 14.581], [1.565, 4.958, 18.183], [0.106, 8.848, 17.749], [0.052, 2.427, 22.277], [6.349, 8.832, 20.162], [6.388, 1.711, 19.392], [1.842, 7.323, 19.495], [0.384, 7.677, 24.087], [1.529, 9.426, 23.661], [9.44, 4.176, 22.563], [8.088, 1.937, 17.528], [8.074, 7.679, 24.037], [8.074, 0.678, 24.035], [4.604, 2.028, 14.19], [9.931, 9.538, 19.55], [4.192, 0.68, 22.559], [0.969, 2.117, 20.288], [5.303, 9.43, 22.271], [9.518, 0.942, 20.435], [8.024, 5.931, 22.077], [7.857, 4.313, 15.807], [6.172, 5.684, 17.339], [7.936, 9.73, 18.978], [5.26, 1.122, 16.419], [4.88, 9.37, 14.305], [8.888, 8.337, 15.449], [2.459, 2.289, 18.942], [4.402, 7.973, 20.474], [9.484, 7.784, 20.436], [6.553, 4.599, 13.689], [8.619, 2.651, 15.83], [5.355, 9.6, 18.664], [3.069, 5.764, 15.758], [1.497, 10.332, 16.682], [4.645, 3.226, 17.676], [1.625, 8.161, 13.21], [9.469, 6.291, 18.11], [1.333, 6.636, 15.791], [4.09, 2.677, 15.873], [1.002, 9.472, 15.152], [3.797, 6.936, 14.31], [2.771, 9.441, 17.734], [4.032, 0.601, 20.417]]}, "run_times": ["melt and quench of 2 cells with the learned potential PET-MAD, 64 runs (166 atoms): 2,887 to 5,037 s each on 4 vCPUs (AMD EPYC, Intel Xeon).", "r²SCAN relaxation, 128 runs (166 atoms): 111 to 1,310 s each on 16 vCPUs (AMD EPYC, Intel Xeon).", "HSE06 single point, 4 runs (166 atoms): 377 to 458 s each on 16 vCPUs (AMD EPYC)."]}